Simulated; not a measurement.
{"defect": "a vacancy of Si", "passivant": "2 H", "place": "3.4 Å into the Si from interface 1, the (001) interface of Si₀.₇₅Ge₀.₂₅ under Si", "stack": "Si₀.₇₅Ge₀.₂₅ on Si(001)", "series": ["H at one Si vacancy (at Si145, a vacancy of Si) in a stack of Si₀.₇₅Ge₀.₂₅ on Si(001), by the number of passivating atoms"], "model": "The clean cell has 240 atoms and is 12.2 × 12.2 Å in the plane. It repeats 17 Å of Si₀.₇₅Ge₀.₂₅ and 16 Å of Si, with no vacuum. The cell is a coherent (001) superlattice of 17 Å of Si₀.₇₅Ge₀.₂₅ and 16 Å of Si, with Si's r²SCAN lattice constant in the plane (a = 5.444 Å). The Si₀.₇₅Ge₀.₂₅ is compressed by 0.9%. The alloy is quasi-random, with nearly its mean composition in each plane, and its band edges are those of a small cell that was chosen to match larger random ones'. It was built from the ideal lattices, and r²SCAN relaxed its atoms and, with the alloy ordered, its period.", "method": "Plane-wave PAW DFT in our DFT code, with waves that fade out about a cutoff of 510 eV and end at 561, the one k-point (¼, ¼, ¼) and 0.01 eV of Gaussian smearing. The meta-GGA r²SCAN and the screened hybrid HSE06 each relaxed all the atoms, at a fixed lattice. The learned potential PET-MAD, which knows no charge, relaxed 64 starts of the bare defect and 52 with the passivant, and proposed their forms. Rough neutral single points, and then the relaxed states' orbitals, suggested which charges could be stable with the Fermi level between about -0.3 and 1.1 eV on HSE06's scale below. No charge past ±4 was tried, nor past ±2 in a cell that differs from the clean one only by an O atom or an added H. r²SCAN relaxed the likeliest forms, and any that were built by rule, with the charge +2, +1, 0, −1, −2, −3 or −4 when bare and +2, +1, 0, −1 or −2 with the passivant. In each charge that the bare defect or the passivated one held, it also relaxed any new form among the lowest two that another learned potential found from those forms and 32 or more distortions. For the bare and the passivated defect that search had two rounds, whose starts and forms are counted together, repeats included. The second had more and other distortions, and handed up to twice as many forms to r²SCAN. HSE06 relaxed the lowest of them, and further starts. Each charge's lowest state was then solved again with a free spin and a search for lower electronic states. A charge counts only if it stays at the defect, and its periodic images are removed by this study's own solution of Komsa and Pasquarello's model for layered dielectrics. The single points are only of the charges that HSE06 holds. So small a cell can't show a shallow level. A layer's band edges are calculated apart, in the same functional on a k-mesh, and lined up by the potential at its inner atoms. They are the bulk material's, and lack a thin layer's confinement, though a monolayer's are those of the lone sheet. A crystal's have r²SCAN's shift from spin–orbit coupling, which nothing else has, and a glass's lie in the tails of its bands. No energy has vibrations or temperature.", "known_errors": "Against 10 measured activation energies of H₂'s reaction with dangling bonds and of the H's loss, with zero-point terms, HSE06 was 0.35 eV off on average (16% of their size). That missed our marks, but beat predicting no change between like cases. The others' mean misses were: HISS 0.36 eV (17%), r²SCAN 0.39 eV (18%). At the Si and Ge of a channel, its barriers counted from H₂ in the gas were on average 0.33 eV too low (21%), and its energies to free an H atom 0.48 eV too high (18%). Some of the measured barriers count from H₂ dissolved in the oxide, which could move that first error by 0.1 eV (6%) either way. Those are all in Si, SiGe, SiC or SiO₂, and no other material's, passivant's or step's energy was checked. r²SCAN's anharmonic X–H stretches were on average 2.6% from 12 measured ones, some of them on free surfaces. That failed our check, as it did no better between like cases than predicting no change. Against 10 measured levels of dangling bonds at Si and SiC under SiO₂, HSE06 was 0.58 eV off on average (28% of the gap). That failed our check, as it did no better between like cases than predicting no change. On Si its +1/0 levels were on average 0.31 eV too low (28%), and its 0/−1 levels 0.13 eV too high (12%). On SiC those of a C adatom over a second-layer C, which may not be the measured centre, were 2.01 eV too high (62%). Against 46 measured levels of main-group defects in bulk crystals, placed in the middle of such stacks' channels, HSE06 gave a value for 43, and was 0.13 eV off on average (7% of the gap). That missed our marks, but beat predicting no change between like cases. Against 24 measured levels of transition metals placed likewise, HSE06 was 0.18 eV off on average (13% of the gap). That passed our check. Against 7 measured valence offsets of heterojunctions, HSE06 was 0.12 eV off on average (23% of their size). That missed our marks, but beat predicting no change between like cases. HSE06's isotropic hyperfine couplings were a median of 22% from 9 measured ones. That missed our marks, but beat predicting no change between like cases. This stack's HSE06 barrier for holes from Si₀.₇₅Ge₀.₂₅ into Si, as a mean over its interfaces, is 0.04 eV (21%) over the median of 4 laboratories' measurements. A 4×4 k-mesh moved r²SCAN's formation energies of seven defects by up to 0.03 eV (about 1%) in a stack on Si that is 12 Å wide, and a Si vacancy's by 0.18 eV (about 5%) in one of 11 Å. The search for forms had one round unless the method says two, and it can miss a lower one, above all in a glass. After one round, a harder search put some charge over 0.1 eV lower in r²SCAN in 18 of 70 random defects, by 0.55 eV on average (19% of those formation energies) and up to 1.3. After two, a third round did so in 8 of 50 others, by 0.47 eV on average (23% of those formation energies) and up to 1.0. A state with fewer than two unpaired electrons had our DFT code's light search for lower electronic states, and its standard one lowered none of 180 such states. In 139 defects, VASP's r²SCAN levels on the same structures differed by 0.02 eV on average (0.8% of the first layer's HSE06 gap). In 73 cases drawn at random, a wider search from another seed found a passivated form over 0.1 eV lower in r²SCAN for 21, by up to 3.44 eV (74% of its binding energy). In 69 cases, VASP's r²SCAN binding energy on the same structures differed by 0.03 eV on average (0.5%).", "notes": ["The lone interstitial: In HSE06's charge +1 it brings the new bonds Si188–H241 and Si199–H241. In HSE06's charge −1 it brings the new bond Si199–H241.", "At a level outside the gap of Si₀.₇₅Ge₀.₂₅, one of the two charges would in time give its carrier to those bands. It stays at the defect here, since this thin cell's gap is wider or its own atoms hold it.", "Bare: In r²SCAN charge 0 lies 0.11 eV lower, by its relaxation alone, once the defect has moved to a site nearby, which isn't counted here."], "conventions": "Edges, levels and orbitals count from each functional's own valence edge of Si₀.₇₅Ge₀.₂₅, where that layer comes nearest to the bare defect, though a lone interstitial inside that layer counts from the edge at its own place. A built-in field makes that edge vary with depth, which moves any energy that changes the charge. A binding energy is what it takes to remove the passivant, and a reaction energy is negative where passivation gives energy off. An energy at an edge or at mid-gap has the Fermi level there in Si₀.₇₅Ge₀.₂₅, and each defect in its lowest held charge. Atoms keep their numbers in the clean stack, added ones follow those, and z runs across the layers. Each near atom is at its periodic image nearest the defect, so a bond may cross the cell's edge. An IAO charge is an atom's charge in our DFT code's intrinsic atomic orbitals.", "band_edges_eV": {"HSE06": {"Si₀.₇₅Ge₀.₂₅": {"valence": 0.0, "conduction": 0.91}, "Si": {"valence": -0.26, "conduction": 0.86}}, "HISS": {"Si₀.₇₅Ge₀.₂₅": {"valence": 0.0, "conduction": 1.17}, "Si": {"valence": -0.28, "conduction": 1.12}}, "TASK": {"Si₀.₇₅Ge₀.₂₅": {"valence": 0.0, "conduction": 0.83}, "Si": {"valence": -0.25, "conduction": 0.75}}, "r²SCAN": {"Si₀.₇₅Ge₀.₂₅": {"valence": 0.0, "conduction": 0.57}, "Si": {"valence": -0.24, "conduction": 0.52}}, "G₀W₀ from HSE06, in the bulk crystal, on HSE06's scale, with no like correction to the defect's levels": {"known_error": "G₀W₀'s edges aren't shown to be better than the hybrids'. It has no vertex terms or vibrations, its gap of Si is 1.41 eV, or 26% over the 1.12 measured at room temperature, and a start from r²SCAN made seven crystals' gaps 6 to 15% narrower.", "Si₀.₇₅Ge₀.₂₅": {"valence": -0.55, "conduction": 0.62}, "Si": {"valence": -0.81, "conduction": 0.6}}}, "binding_energy_eV": {"against 2 free H atoms": {"with both in charge +2": {"HSE06": 5.81, "HISS": 6.14}, "with both in charge +1": {"HSE06": 5.99, "HISS": 6.36, "r²SCAN": 6.0}, "with both in charge 0": {"HSE06": 6.15, "HISS": 6.56, "r²SCAN": 6.17}, "with both in charge −1": {"HSE06": 5.98, "HISS": 6.38, "r²SCAN": 6.05}, "with both in charge −2": {"HSE06": 5.55, "HISS": 5.99, "r²SCAN": 5.69}, "at the valence edge": {"HSE06": 6.15, "HISS": 6.36, "r²SCAN": 6.17}, "at mid-gap": {"HSE06": 6.15, "HISS": 6.56, "r²SCAN": 6.16}, "at the conduction edge": {"HSE06": 5.67, "HISS": 6.14, "r²SCAN": 5.88}}, "against 2 separate atoms of interstitial H, as found at one place 6.8 Å into the Si": {"at the valence edge, where HSE06 gives that the charge +1": {"HSE06": 3.88, "r²SCAN": 4.15}, "at mid-gap, where HSE06 gives that the charge +1": {"HSE06": 4.79, "r²SCAN": 4.7}, "at the conduction edge, where HSE06 gives that the charge −1": {"HSE06": 3.65, "r²SCAN": 3.92}}}, "reaction_energy_at_mid-gap_eV": {"exchanging atoms with H₂ molecules": {"HSE06": -1.62, "HISS": -2.03, "r²SCAN": -1.49}}, "effect on the gap of Si₀.₇₅Ge₀.₂₅": {"bare, it has a deep level in the gap; with the passivant, it has a deep level in the gap": ["HSE06", "HISS", "TASK", "r²SCAN"]}, "lowest_held_charges_as_the_Fermi_level_rises_through_that_gap": {"bare": {"HSE06": ["0", "−1", "−2"], "HISS": ["+1", "0", "−1", "−2"], "TASK": ["0", "−1", "−2"], "r²SCAN": ["0", "−1", "−2"]}, "passivated": {"HSE06": ["0", "−1"], "HISS": ["+1", "0", "−1"], "TASK": ["0", "−1"], "r²SCAN": ["0", "−1"]}}, "charge_transition_levels_eV": {"bare": {"+2/+1": {"HSE06": -0.16, "HISS": -0.09, "TASK": -0.32, "r²SCAN": -0.26}, "+1/0": {"HSE06": -0.1, "HISS": 0.2, "TASK": -0.24, "r²SCAN": -0.16}, "0/−1": {"HSE06": 0.47, "HISS": 0.61, "TASK": 0.36, "r²SCAN": 0.27}, "−1/−2": {"HSE06": 0.61, "HISS": 0.93, "TASK": 0.42, "r²SCAN": 0.4}}, "passivated": {"+2/+1": {"HSE06": -0.34, "HISS": -0.31, "TASK": -0.48}, "+1/0": {"HSE06": -0.26, "HISS": 0.0, "TASK": -0.38, "r²SCAN": -0.33}, "0/−1": {"HSE06": 0.63, "HISS": 0.78, "TASK": 0.54, "r²SCAN": 0.39}, "−1/−2": {"HSE06": 1.04, "HISS": 1.32, "TASK": 1.02}}}, "agreement_of_the_functionals": {"spread_of_the_binding_energy_at_mid-gap": "0.41 eV, or 7% of HSE06's binding energy", "all_give_the_reaction_with_the_elements_one_sign": true}, "bare_at_mid-gap_in_HSE06": [{"charge": "0", "net_spin_moment_mu_B": 0, "atoms": [{"atom": "Si135", "bonds_angstrom": {"Si147": 2.358, "Si128": 2.362, "Si124": 2.501}, "bond_angles_degrees": [99.1, 100.5, 107.5], "iao_charge": -0.02, "iao_charge_in_the_clean_stack": 0.0}, {"atom": "Si160", "bonds_angstrom": {"Si170": 2.355, "Si149": 2.356, "Si164": 2.492}, "bond_angles_degrees": [100.0, 100.1, 107.6], "iao_charge": -0.03, "iao_charge_in_the_clean_stack": 0.0}, {"atom": "Si155", "bonds_angstrom": {"Si168": 2.355, "Si148": 2.357, "Si165": 2.493}, "bond_angles_degrees": [99.9, 100.1, 107.5], "iao_charge": -0.03, "iao_charge_in_the_clean_stack": 0.0}, {"atom": "Si140", "bonds_angstrom": {"Si150": 2.354, "Si130": 2.355, "Si125": 2.508}, "bond_angles_degrees": [100.1, 101.2, 106.8], "iao_charge": -0.02, "iao_charge_in_the_clean_stack": 0.0}], "distances_across_the_defect_angstrom": {"Si135–Si155": 2.97, "Si160–Si140": 2.99, "Si135–Si160": 3.52, "Si135–Si140": 3.52, "Si155–Si140": 3.53, "Si160–Si155": 3.55}, "largest_move_of_a_host_atom_angstrom": {"within 5 Å": 0.45, "beyond": 0.17}, "localised_orbitals": [{"eV": 0.7, "spin": "both", "filling": 0.0, "share_on_the_near_atoms": 0.63, "largest_shares": {"Si140": 0.14, "Si160": 0.13, "Si135": 0.06, "Si155": 0.06}}, {"eV": 0.74, "spin": "both", "filling": 0.0, "share_on_the_near_atoms": 0.62, "largest_shares": {"Si135": 0.14, "Si155": 0.13, "Si140": 0.06, "Si160": 0.05}}], "included_correction_for_periodic_images_eV": 0.0}], "passivated_in_HSE06": [{"charge": "+2", "net_spin_moment_mu_B": 0, "atoms": [{"atom": "H241", "bonds_angstrom": {"Si160": 1.497}, "iao_charge": -0.1}, {"atom": "H242", "bonds_angstrom": {"Si140": 1.498}, "iao_charge": -0.1}, {"atom": "Si135", "bonds_angstrom": {"Si124": 2.314, "Si128": 2.318, "Si147": 2.321}, "bond_angles_degrees": [116.5, 117.4, 118.2], "iao_charge": 0.18, "iao_charge_in_the_clean_stack": 0.0}, {"atom": "Si160", "bonds_angstrom": {"H241": 1.497, "Si164": 2.33, "Si170": 2.352, "Si149": 2.354}, "bond_angles_degrees": [102.8, 109.5, 109.9, 110.1, 112.0, 112.4], "iao_charge": 0.1, "iao_charge_in_the_clean_stack": 0.0}, {"atom": "Si155", "bonds_angstrom": {"Si165": 2.317, "Si168": 2.319, "Si148": 2.32}, "bond_angles_degrees": [117.3, 117.6, 118.1], "iao_charge": 0.2, "iao_charge_in_the_clean_stack": 0.0}, {"atom": "Si140", "bonds_angstrom": {"H242": 1.498, "Si125": 2.334, "Si130": 2.351, "Si150": 2.353}, "bond_angles_degrees": [102.6, 108.6, 109.3, 110.5, 112.7, 113.0], "iao_charge": 0.1, "iao_charge_in_the_clean_stack": 0.0}], "distances_across_the_defect_angstrom": {"Si160–Si140": 4.13, "Si160–Si155": 4.25, "Si135–Si140": 4.26, "Si135–Si160": 4.26, "Si155–Si140": 4.28, "Si135–Si155": 4.52}, "new_bonds_angstrom": {"Si140–H242": 1.5, "Si160–H241": 1.5}, "largest_move_of_a_host_atom_angstrom": {"within 5 Å": 0.42, "beyond": 0.07}, "localised_orbitals": [{"eV": -0.17, "spin": "both", "filling": 0.0, "share_on_the_near_atoms": 0.59, "largest_shares": {"Si155": 0.19, "Si135": 0.16, "H241": 0.03, "H242": 0.03}}, {"eV": 0.13, "spin": "both", "filling": 0.0, "share_on_the_near_atoms": 0.59, "largest_shares": {"Si135": 0.2, "Si155": 0.18}}], "included_correction_for_periodic_images_eV": 0.18}, {"charge": "+1", "net_spin_moment_mu_B": 1, "atoms": [{"atom": "H241", "bonds_angstrom": {"Si160": 1.491}, "iao_charge": -0.09}, {"atom": "H242", "bonds_angstrom": {"Si140": 1.491}, "iao_charge": -0.09}, {"atom": "Si135", "bonds_angstrom": {"Si128": 2.319, "Si147": 2.32, "Si124": 2.326}, "bond_angles_degrees": [115.7, 116.4, 117.9], "iao_charge": 0.17, "iao_charge_in_the_clean_stack": 0.0}, {"atom": "Si160", "bonds_angstrom": {"H241": 1.491, "Si164": 2.333, "Si149": 2.346, "Si170": 2.352}, "bond_angles_degrees": [103.6, 108.6, 109.7, 110.1, 111.9, 112.6], "iao_charge": 0.09, "iao_charge_in_the_clean_stack": 0.0}, {"atom": "Si155", "bonds_angstrom": {"Si148": 2.328, "Si168": 2.33, "Si165": 2.347}, "bond_angles_degrees": [111.7, 111.8, 114.1], "iao_charge": -0.02, "iao_charge_in_the_clean_stack": 0.0}, {"atom": "Si140", "bonds_angstrom": {"H242": 1.491, "Si125": 2.338, "Si130": 2.344, "Si150": 2.352}, "bond_angles_degrees": [103.4, 107.9, 109.1, 110.3, 112.3, 113.6], "iao_charge": 0.1, "iao_charge_in_the_clean_stack": 0.0}], "distances_across_the_defect_angstrom": {"Si160–Si155": 4.05, "Si155–Si140": 4.07, "Si160–Si140": 4.13, "Si135–Si155": 4.19, "Si135–Si160": 4.23, "Si135–Si140": 4.23}, "new_bonds_angstrom": {"Si140–H242": 1.49, "Si160–H241": 1.49}, "largest_move_of_a_host_atom_angstrom": {"within 5 Å": 0.34, "beyond": 0.07}, "hirshfeld_spins": {"Si155": 0.46, "Si135": 0.09}, "hyperfine_couplings_MHz": [{"atom": "Si155", "isotope": "Si-29", "isotropic": -206.3, "principal_values": [-324.3, -148.0, -146.8]}, {"atom": "Si135", "isotope": "Si-29", "isotropic": -16.6, "principal_values": [-38.5, -5.9, -5.6]}, {"atom": "Si159", "isotope": "Si-29", "isotropic": -29.7, "principal_values": [-37.7, -26.2, -25.1]}, {"atom": "Si178", "isotope": "Si-29", "isotropic": -26.9, "principal_values": [-35.2, -23.2, -22.2]}], "localised_orbitals": [{"eV": 0.13, "spin": "up", "filling": 0.0, "share_on_the_near_atoms": 0.6, "largest_shares": {"Si135": 0.32, "Si155": 0.05}}, {"eV": 0.18, "spin": "down", "filling": 0.0, "share_on_the_near_atoms": 0.63, "largest_shares": {"Si135": 0.33}}, {"eV": 0.75, "spin": "down", "filling": 0.0, "share_on_the_near_atoms": 0.59, "largest_shares": {"Si155": 0.29, "Si135": 0.05}}], "included_correction_for_periodic_images_eV": 0.05}, {"charge": "0", "net_spin_moment_mu_B": 0, "atoms": [{"atom": "H241", "bonds_angstrom": {"Si160": 1.48}, "iao_charge": -0.09}, {"atom": "H242", "bonds_angstrom": {"Si140": 1.48}, "iao_charge": -0.09}, {"atom": "Si135", "bonds_angstrom": {"Si147": 2.359, "Si128": 2.36, "Si124": 2.498}, "bond_angles_degrees": [99.2, 100.1, 110.5], "iao_charge": 0.01, "iao_charge_in_the_clean_stack": 0.0}, {"atom": "Si160", "bonds_angstrom": {"H241": 1.48, "Si170": 2.331, "Si149": 2.334, "Si164": 2.337}, "bond_angles_degrees": [105.4, 106.4, 106.5, 111.3, 113.2, 113.3], "iao_charge": 0.09, "iao_charge_in_the_clean_stack": 0.0}, {"atom": "Si155", "bonds_angstrom": {"Si148": 2.358, "Si168": 2.358, "Si165": 2.499}, "bond_angles_degrees": [99.9, 100.0, 110.4], "iao_charge": 0.01, "iao_charge_in_the_clean_stack": 0.0}, {"atom": "Si140", "bonds_angstrom": {"H242": 1.48, "Si150": 2.333, "Si130": 2.334, "Si125": 2.349}, "bond_angles_degrees": [105.2, 105.3, 107.4, 109.9, 113.6, 114.6], "iao_charge": 0.09, "iao_charge_in_the_clean_stack": 0.0}], "distances_across_the_defect_angstrom": {"Si135–Si155": 2.93, "Si135–Si160": 3.89, "Si135–Si140": 3.89, "Si160–Si155": 3.9, "Si155–Si140": 3.9, "Si160–Si140": 4.23}, "new_bonds_angstrom": {"Si140–H242": 1.48, "Si160–H241": 1.48}, "largest_move_of_a_host_atom_angstrom": {"within 5 Å": 0.48, "beyond": 0.2}, "localised_orbitals": [{"eV": 0.84, "spin": "both", "filling": 0.0, "share_on_the_near_atoms": 0.6, "largest_shares": {"Si135": 0.15, "Si155": 0.15, "Si124": 0.06, "Si165": 0.06}}], "included_correction_for_periodic_images_eV": 0.0, "near_atoms_angstrom": {"H242": [0.46, 0.48, -0.67], "H241": [-0.11, -0.66, 0.66], "Si135": [-2.11, -0.08, -1.02], "Si140": [1.63, 0.88, -1.48], "Si160": [0.29, -1.81, 1.5], "Si155": [-1.19, 1.76, 1.06], "Si124": [-1.52, -2.03, -2.47], "Si165": [0.73, 2.42, 2.52], "Si150": [3.36, 1.4, 0.0], "Si149": [0.91, -3.52, 0.04], "Si130": [2.2, -1.02, -2.72], "Si170": [2.1, -1.09, 2.78], "Si164": [-1.6, -2.33, 2.78], "Si125": [0.9, 2.7, -2.76], "Si128": [-2.77, 1.47, -2.67], "Si147": [-4.0, -0.98, 0.07], "Si168": [-2.83, 1.35, 2.7], "Si148": [-1.6, 3.82, -0.02], "Si139": [-0.96, -4.01, -1.3], "Ge120": [0.28, -1.6, -4.01], "Si180": [1.43, 0.76, 4.05]}}, {"charge": "−1", "net_spin_moment_mu_B": 1, "atoms": [{"atom": "H241", "bonds_angstrom": {"Si160": 1.482}, "iao_charge": -0.07}, {"atom": "H242", "bonds_angstrom": {"Si140": 1.482}, "iao_charge": -0.07}, {"atom": "Si135", "bonds_angstrom": {"Si147": 2.351, "Si128": 2.352, "Si124": 2.407}, "bond_angles_degrees": [101.8, 102.7, 107.3], "iao_charge": -0.13, "iao_charge_in_the_clean_stack": 0.0}, {"atom": "Si160", "bonds_angstrom": {"H241": 1.482, "Si170": 2.337, "Si149": 2.338, "Si164": 2.339}, "bond_angles_degrees": [104.4, 107.3, 107.6, 111.9, 112.4, 112.7], "iao_charge": 0.09, "iao_charge_in_the_clean_stack": 0.0}, {"atom": "Si155", "bonds_angstrom": {"Si148": 2.349, "Si168": 2.35, "Si165": 2.409}, "bond_angles_degrees": [102.4, 102.6, 107.3], "iao_charge": -0.14, "iao_charge_in_the_clean_stack": 0.0}, {"atom": "Si140", "bonds_angstrom": {"H242": 1.482, "Si150": 2.337, "Si130": 2.338, "Si125": 2.347}, "bond_angles_degrees": [104.3, 106.4, 108.4, 110.5, 113.0, 113.7], "iao_charge": 0.09, "iao_charge_in_the_clean_stack": 0.0}], "distances_across_the_defect_angstrom": {"Si135–Si155": 3.27, "Si135–Si160": 3.85, "Si160–Si155": 3.85, "Si155–Si140": 3.85, "Si135–Si140": 3.85, "Si160–Si140": 4.16}, "new_bonds_angstrom": {"Si140–H242": 1.48, "Si160–H241": 1.48}, "largest_move_of_a_host_atom_angstrom": {"within 5 Å": 0.29, "beyond": 0.1}, "hirshfeld_spins": {"Si135": 0.23, "Si155": 0.23, "Si124": 0.06, "Si165": 0.06}, "hyperfine_couplings_MHz": [{"atom": "Si135", "isotope": "Si-29", "isotropic": -417.0, "principal_values": [-469.0, -393.1, -389.0]}, {"atom": "Si155", "isotope": "Si-29", "isotropic": -405.1, "principal_values": [-455.7, -381.8, -377.8]}, {"atom": "Si124", "isotope": "Si-29", "isotropic": -56.0, "principal_values": [-66.4, -52.2, -49.4]}, {"atom": "Si165", "isotope": "Si-29", "isotropic": -51.3, "principal_values": [-61.9, -47.3, -44.6]}], "localised_orbitals": [{"eV": -0.04, "spin": "down", "filling": 1.0, "share_on_the_near_atoms": 0.57, "largest_shares": {"Si155": 0.13, "Si135": 0.13, "Si147": 0.04, "H241": 0.04}}, {"eV": 0.45, "spin": "up", "filling": 1.0, "share_on_the_near_atoms": 0.64, "largest_shares": {"Si135": 0.17, "Si155": 0.17, "Si124": 0.05, "Si165": 0.05}}, {"eV": 1.23, "spin": "down", "filling": 0.0, "share_on_the_near_atoms": 0.55, "largest_shares": {"Si135": 0.15, "Si155": 0.14, "Si165": 0.05, "Si124": 0.04}}], "included_correction_for_periodic_images_eV": 0.04}, {"charge": "−2", "net_spin_moment_mu_B": 0, "atoms": [{"atom": "H241", "bonds_angstrom": {"Si135": 1.485}, "iao_charge": -0.05}, {"atom": "H242", "bonds_angstrom": {"Si155": 1.485}, "iao_charge": -0.05}, {"atom": "Si135", "bonds_angstrom": {"H241": 1.485, "Si124": 2.34, "Si147": 2.343, "Si128": 2.345}, "bond_angles_degrees": [103.4, 108.3, 108.8, 111.6, 111.8, 112.5], "iao_charge": 0.1, "iao_charge_in_the_clean_stack": 0.0}, {"atom": "Si160", "bonds_angstrom": {"Si170": 2.352, "Si149": 2.355, "Si164": 2.366}, "bond_angles_degrees": [101.9, 102.5, 103.1], "iao_charge": -0.26, "iao_charge_in_the_clean_stack": 0.0}, {"atom": "Si155", "bonds_angstrom": {"H242": 1.485, "Si148": 2.34, "Si165": 2.341, "Si168": 2.343}, "bond_angles_degrees": [103.7, 107.7, 108.8, 111.8, 112.1, 112.1], "iao_charge": 0.09, "iao_charge_in_the_clean_stack": 0.0}, {"atom": "Si140", "bonds_angstrom": {"Si130": 2.349, "Si150": 2.355, "Si125": 2.375}, "bond_angles_degrees": [101.8, 102.5, 103.0], "iao_charge": -0.25, "iao_charge_in_the_clean_stack": 0.0}], "distances_across_the_defect_angstrom": {"Si160–Si140": 3.39, "Si160–Si155": 3.76, "Si155–Si140": 3.76, "Si135–Si160": 3.77, "Si135–Si140": 3.77, "Si135–Si155": 4.08}, "new_bonds_angstrom": {"Si135–H241": 1.48, "Si155–H242": 1.48}, "largest_move_of_a_host_atom_angstrom": {"within 5 Å": 0.27, "beyond": 0.04}, "localised_orbitals": [{"eV": 0.23, "spin": "both", "filling": 1.0, "share_on_the_near_atoms": 0.61, "largest_shares": {"Si160": 0.14, "Si140": 0.13, "H241": 0.04, "H242": 0.04}}, {"eV": 0.87, "spin": "both", "filling": 1.0, "share_on_the_near_atoms": 0.65, "largest_shares": {"Si160": 0.17, "Si140": 0.17, "Si125": 0.05, "Si164": 0.05}}], "included_correction_for_periodic_images_eV": 0.16}], "hydrogen's_vibrations_in_r²SCAN": {"charge": "0", "stretches_with_only_that_bond's_atoms_moving_per_cm": [{"bond": "Si140–H242", "length_angstrom": 1.478, "with_H": {"harmonic": 2221, "anharmonic_fundamental": 2138}, "with_D": {"harmonic": 1598, "anharmonic_fundamental": 1555}}], "harmonic_modes_of_its_H_with_all_other_atoms_held_per_cm": [515, 537, 564, 622, 2175, 2203], "their_zero_point_energy_eV": {"H": 0.41, "D": 0.29}}, "higher_forms_with_the_passivant": {"charge +1": {"r²SCAN": [{"eV_higher": 0.04, "net_spin_moment_mu_B": 1, "new_bonds_angstrom": {"Si135–H241": 1.49, "Si160–H242": 1.49}}]}, "charge 0": {"HSE06": [{"eV_higher": 0.21, "net_spin_moment_mu_B": 2, "new_bonds_angstrom": {"Si140–H242": 1.49, "Si160–H241": 1.49}}], "r²SCAN": [{"eV_higher": 0.05, "net_spin_moment_mu_B": 0, "new_bonds_angstrom": {"Si135–H241": 1.48, "Si160–H242": 1.48}}, {"eV_higher": 0.16, "net_spin_moment_mu_B": 2, "new_bonds_angstrom": {"Si140–H242": 1.49, "Si160–H241": 1.49}}]}, "charge −2": {"r²SCAN": [{"eV_higher": 0.04, "net_spin_moment_mu_B": 0, "new_bonds_angstrom": {"Si135–H241": 1.48, "Si160–H242": 1.48}}]}}, "charges_tried_and_not_held_with_the_passivant": {"r²SCAN": {"+2": "a hole lay in the stack's own filled states, wholly or in part"}}, "run_times": ["r²SCAN relaxation in our DFT code, 93 runs (239 to 241 atoms): 38 to 1,986 s each on 16 vCPUs (AMD EPYC, Intel Xeon).", "search of the defect's forms with the learned potential PET-MAD, 6 runs (239 to 241 atoms): 241 to 493 s each on 16 vCPUs (AMD EPYC).", "r²SCAN single point with a search for lower states in our DFT code, 9 runs (239 to 241 atoms): 111 to 829 s each on 16 vCPUs (AMD EPYC, Intel Xeon).", "r²SCAN rough single points on the proposed forms in our DFT code, 12 runs (239 to 241 atoms): 69 to 250 s each on 16 vCPUs (AMD EPYC, Intel Xeon).", "relaxations with a learned potential, and not DFT, 23 runs (239 to 241 atoms): 4 to 13 s each on one shared H100.", "HSE06 relaxation in our DFT code, 9 runs (239 to 240 atoms): 13 to 41 s each on one H200.", "HSE06 single point with a search for lower states in our DFT code, 9 runs (239 to 241 atoms): 33 to 47 s each on one H200.", "HISS single point with a search for lower states in our DFT code, 6 runs (239 to 240 atoms): 48 to 101 s each on one H200.", "TASK single point with a search for lower states in our DFT code, 6 runs (239 to 240 atoms): 140 to 514 s each on 16 vCPUs (AMD EPYC, Intel Xeon).", "r²SCAN relaxation in our DFT code, 38 runs (241 atoms): 10 to 22 s each on one H100.", "r²SCAN single point with a search for lower states in our DFT code, 8 runs (241 atoms): 14 to 58 s each on one H100.", "HSE06 relaxation in our DFT code, 6 runs (241 atoms): 16 to 39 s each on one H100.", "HSE06 single point with a search for lower states in our DFT code, 5 runs (241 atoms): 40 to 51 s each on one H100.", "HISS single point with a search for lower states in our DFT code, 5 runs (241 atoms): 53 to 76 s each on one H100.", "TASK single point with a search for lower states in our DFT code, 5 runs (241 atoms): 13 to 36 s each on one H100.", "r²SCAN displacements of hydrogen in our DFT code (241 atoms): 1,069 s on 16 vCPUs (AMD EPYC 9755).", "HSE06 relaxation in our DFT code, 2 runs (241 atoms): 200 to 261 s each on 16 vCPUs (AMD EPYC).", "HSE06 relaxation in our DFT code, 2 runs (241 atoms): 373 to 400 s each on 32 vCPUs (AMD EPYC)."]}